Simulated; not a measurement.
{"formula": "Cr2TiO8", "space_group": "C2/c", "property": "band gap", "method": {"name": "HSE06, without phonons or spin–orbit coupling, but for the values that name the coupling", "program": "dft", "known_error": "We have no test on chromates, and in our tests on 35 oxides of other early transition metals with wide gaps, HSE06 lay 1.0 eV above the measured edge of absorption on average."}, "notes": ["The chromate ion also absorbs light below this gap, by an excitation within the ion, so the gap is no edge of absorption.", "HSE06's band edges were sought on its k-mesh, at points where the ground state's bands lie at or near their edges, and where its own levels pointed to a narrower gap. So a place that symmetry doesn't fix is usually taken from those bands, and is only rough.", "Coordinates of k are in the reciprocal axes of the conventional cell."], "structure": {"cell": {"a": 13.243, "b": 6.523, "c": 9.57, "beta": 133.04}, "sites": [["Cr", "8f", 0.0881, 0.2486, 0.0346], ["Ti", "4e", 0, 1.02, 0.25], ["O", "8f", 0.0647, 0.2306, 0.6801], ["O", "8f", 0.0809, 0.2025, 0.2037], ["O", "8f", 0.1614, 0.056, 1.0136], ["O", "8f", 0.1547, 0.4627, 0.067]], "relaxed_in": "r²SCAN+rVV10", "starting_structure": "a calculated one from the Alexandria database"}, "values": {"band_gap_eV": 3.7, "gap_type": "indirect", "valence_top_at": "near k = (0.46, 0.42, −0.29)", "conduction_bottom_at": "near k = (1, 0.21, 0)", "least_direct_gap_eV": 3.75, "least_direct_gap_at": "near k = (0, 0.73, 0)", "band_gap_with_spin_orbit_eV": 3.7}, "ground_state": {"method": "r²SCAN+rVV10", "program": "dft", "energy_above_hull_meV_per_atom": 92, "band_gap_eV": 2.58, "magnetic_order": "none"}, "notes_on_the_results": {"notes": ["Spin–orbit coupling doesn't change the gap in r²SCAN on this structure, and so is taken not to change HSE06's."]}, "run_times": {"this_property": ["HSE06 single point with band energies (22 atoms, 36 k-points, bands at 6 k-points): 53 s on 16 vCPUs (AMD EPYC).", "r²SCAN single point (22 atoms, 36 k-points): 14 s on 4 vCPUs (AMD EPYC).", "r²SCAN single point (22 atoms, 144 k-points): 11 s on 16 vCPUs (AMD EPYC).", "r²SCAN single point with band energies, 3 runs (22 atoms, 36 k-points): from 7 s (bands at 25 k-points) to 11 s (bands at 30 k-points) on 16 vCPUs (AMD EPYC), summing to 29 s.", "r²SCAN+SOC single point with band energies (22 atoms, 36 k-points, with a search for the band edges over many further k-points): 24 s on 16 vCPUs (AMD EPYC).", "Together these used 32 vCPU-minutes.", "Of these, the runs added for a study of the band edges with spin–orbit coupling (methods run: r²SCAN, r²SCAN+SOC) used 18 vCPU-minutes.", "A calculation may also rest on runs that weren't added for it."]}}